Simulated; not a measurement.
{"property": "core-level binding energies and their shifts (XPS)", "surface": "Ru(0001), with a full layer of H in fcc hollows", "species": "CH2 (methylene), adsorbed whole. Its C is bonded to 3 Ru of the surface; 1 of its H is bonded to 1 Ru of the surface. Within the slab 3 Ru–H bonds opened and 3 Ru–H bonds formed.", "structure_from": "r²SCAN+rVV10 in our DFT code relaxed it, after a search with a learned potential. It's the lowest structure found in which the adsorbate stays whole, but the search also met a lower product of a reaction. In that functional it lies at -2.97 eV from the clean slab and the free adsorbate.", "series": ["Core levels after adsorption of CHx on Ru(0001), with a full layer of H in fcc hollows, changing the number of H", "Core levels after adsorption of CH2 on Ru(0001), changing how the surface is ended"], "slab": "The slab was cut from the bulk crystal, with 4 atomic layers. The lowest 2 are held at the bulk's places. Here its cell has 64 Ru, 18 H and C in all, on 1.01 nm², which makes 0.99 of the added species per nm².", "definition": "A binding energy is the energy that takes one electron out of that atom's core shell, with the other electrons relaxed and the nuclei held, as in the main line of an X-ray photoelectron spectrum (XPS). It counts from the Fermi level. For a shift from a gas, the clean face's work function is added. A shift is this line less the other, so that a positive one is a higher binding energy. Its initial-state part is the change in the depth of the shell's Kohn–Sham level without a hole, and its final-state part is the rest, which is negative where the hole is better screened. Satellites, multiplets and vibrations are left out.", "method": "Plane-wave PAW DFT in VASP 6.6.1, in r²SCAN, RPBE and PBEsol, all on that one structure, with a cutoff of 450 eV, real-space projectors, Gaussian smearing of 0.15 eV, a shifted 3×3 mesh, and the Coulomb kernel cut off across the vacuum. The PAW files are Ru, H and C. Each energy is the difference of two self-consistent total energies, with and without the hole (ΔSCF). The hole is spherical and has no spin, and the rest of the core is frozen. The runs have no spin. The electron goes to the Fermi level. Our own classical correction, for a charge and its mirror image with the calculated dipole, takes out the repulsion of the hole's periodic images. Charges are Bader's, from critic2, and count the hole's own. They're only a rough guide to a shift, since a hole makes its atom's basin swell, and the border between two atoms of one element moves easily. So a species' gain of Bader electrons overstates what the hole draws from the slab, most of all where its atom is bonded to the surface. A bond here is a distance within about 0.4 Å of the sum of two covalent radii.", "scale": "The calculation gives only differences, so each functional is made to match one measured line of each element, which no shift depends on: C 1s at 290.84 eV in CH4 gas (as given by Wang and Chong, 2025); Ru 3d5/2 at 280 eV from the Fermi level in ruthenium (as given by the X-Ray Data Booklet).", "known_errors": "Our lab check was on faces of metals, clean and with atoms or small molecules. r²SCAN missed 19 measured shifts of the substrate's own top atoms by 0.07 eV on average, or 20% of their mean size (RPBE by 0.06 eV and PBEsol by 0.06 eV), and by 0.1 at most, and had the right sign in 15 of the 15 of 0.2 eV or more. It missed 34 binding energies by 0.20 eV on average, or 0.05% (RPBE by 0.26 eV and PBEsol by 0.27 eV), and by 0.7 at most. In a change of those from one species or surface to another it missed by 0.29 eV, or 23% of the changes' mean size. That met our own marks. On the molecules by which we chose the PAW files, r²SCAN's shifts differed on average from those of all-electron PySCF, whose whole core relaxes, by 0.05 eV for C (1%; 10 molecules; 0.03 eV in the final-state part alone) and 0.34 eV for Ru (5%; 3 molecules; 0.07 eV in the final-state part alone). In tests on Al, Cu or Ru, a line moved by 0.02 eV on average and 0.07 at most with the holes twice as far apart, at the same coverage (6 holes, in PBEsol); by 0.01 eV on average and 0.02 at most with a finer k-mesh (6 holes, in PBEsol); by 0.04 eV on average and 0.14 at most with a cutoff of 600 eV and exact projectors (6 holes, in r²SCAN). At the top of a tall species the holes' distance moved one by 0.11 eV. No thicker slab of a metal was tested. No shift of a surface species from a free molecule was checked against measurements, and such a one also has the error of the face's vacuum level. The lines are for this coverage, and include the field of the species in the other cells. In three PBEsol tests outside metals, a quarter of the coverage moved a line by 0.14 to 0.37 eV, or 14 to 27% of the species' change to the vacuum level. A line also depends on its structure: bonds 0.02 Å shorter moved one molecule's Hf 4f by 0.22 eV.", "substrate": {"about": "Its own lines are of a hole in a supercell of 96 atoms of the bulk crystal, at the slab's calculated lattice. The scales' crystals have lattices of their own, so even a pure metal's line can differ a little from the one that sets its scale.", "binding_energy_eV": {"Ru 3d5/2": {"r²SCAN": 279.99, "RPBE": 280.0, "PBEsol": 279.99}}, "clean_face's_work_function_eV": {"r²SCAN": 5.0, "RPBE": 4.84, "PBEsol": 5.03}, "work_function_with_the_species_in_r²SCAN_eV": 4.7}, "lines": [{"line": "C 1s", "atom": "C1", "which_is": "C in CH2, bonded to 2 H, and to 3 Ru of the surface", "atoms_like_it_with_itself": 1, "bond_lengths_ang": {"H": [1.09, 1.14], "surface Ru": [2.05, 2.05, 2.29]}, "height_over_the_clean_face's_outermost_heavy_atom_ang": 1.6, "binding_energy_eV": {"r²SCAN": 283.25, "RPBE": 283.36, "PBEsol": 283.5}, "shifts": [{"from": "free CH4's C bonded to 4 H", "eV": {"r²SCAN": -2.58, "RPBE": -2.64, "PBEsol": -2.31}, "initial-state_part_in_r²SCAN_eV": 2.23, "final-state_part_in_r²SCAN_eV": -4.81}], "in_r²SCAN": {"bader_charge_without_and_with_the_hole_e": [-0.45, -1.07], "species'_gain_of_bader_electrons_with_the_hole": 0.99, "correction_for_the_hole's_images_already_included_eV": 0.0}}, {"line": "Ru 3d5/2", "atom": "Ru2", "which_is": "surface Ru bonded to 3 H and 9 Ru, and to C of the species", "atoms_like_it_with_itself": 2, "bond_lengths_ang": {"H": [1.81, 1.87, 1.91], "Ru": "2.60 to 2.78", "species C": [2.05]}, "height_over_the_clean_face's_outermost_heavy_atom_ang": 0.1, "binding_energy_eV": {"r²SCAN": 279.92, "RPBE": 279.93, "PBEsol": 279.89}, "shifts": [{"from": "the substrate's own line", "eV": {"r²SCAN": -0.08, "RPBE": -0.07, "PBEsol": -0.1}, "initial-state_part_in_r²SCAN_eV": -0.09, "final-state_part_in_r²SCAN_eV": 0.01}], "in_r²SCAN": {"bader_charge_without_and_with_the_hole_e": [0.26, -0.08], "range_of_the_like_atoms'_initial-state_shifts_from_this_one_eV": [0.0, 0.13], "correction_for_the_hole's_images_already_included_eV": 0.0}}, {"line": "Ru 3d5/2", "atom": "Ru3", "which_is": "surface Ru bonded to 4 H and 9 Ru", "atoms_like_it_with_itself": 2, "bond_lengths_ang": {"H": [1.83, 1.86, 1.94, 2.04], "Ru": "2.61 to 2.78"}, "height_over_the_clean_face's_outermost_heavy_atom_ang": 0.0, "binding_energy_eV": {"r²SCAN": 279.71, "RPBE": 279.73, "PBEsol": 279.7}, "shifts": [{"from": "the substrate's own line", "eV": {"r²SCAN": -0.29, "RPBE": -0.27, "PBEsol": -0.29}, "initial-state_part_in_r²SCAN_eV": -0.21, "final-state_part_in_r²SCAN_eV": -0.08}], "in_r²SCAN": {"bader_charge_without_and_with_the_hole_e": [0.18, -0.13], "correction_for_the_hole's_images_already_included_eV": 0.0}}, {"line": "Ru 3d5/2", "atom": "Ru4", "which_is": "surface Ru bonded to 2 H and 9 Ru, and to C of the species", "atoms_like_it_with_itself": 1, "bond_lengths_ang": {"H": [1.83, 1.86], "Ru": "2.60 to 2.76", "species C": [2.05]}, "height_over_the_clean_face's_outermost_heavy_atom_ang": 0.1, "binding_energy_eV": {"r²SCAN": 279.93, "RPBE": 279.94, "PBEsol": 279.91}, "shifts": [{"from": "the substrate's own line", "eV": {"r²SCAN": -0.07, "RPBE": -0.06, "PBEsol": -0.09}, "initial-state_part_in_r²SCAN_eV": -0.08, "final-state_part_in_r²SCAN_eV": 0.01}], "in_r²SCAN": {"bader_charge_without_and_with_the_hole_e": [0.25, -0.1], "correction_for_the_hole's_images_already_included_eV": 0.0}}], "agreement_of_the_functionals": {"shifts_whose_sign_they_agree_on": 2, "shifts_whose_sign_they_disagree_on": 0, "other_shifts_within_0.1_eV_of_zero_in_one_or_more": 2, "their_mean_span": "0.11 eV, or 14% of the shifts' mean size"}, "clean_face's_top_atoms'_binding_energies_in_r²SCAN_eV": ["Ru bonded to 3 H and 9 Ru, 0.0 Å deep: 279.77", "Ru bonded to 12 Ru, 2.1 Å deep: 280.10"], "structure": {"about": "In Å, with z along the outward normal. The atoms with lines are numbered, and the rest of the species and the slab's nearest atoms follow.", "cell_ang": [[10.788, 0.0, 0.0], [-5.394, 9.343, 0.0], [0.0, 0.0, 19.0]], "atoms": ["C1 0.00 0.00 0.00", "Ru2 0.16 -1.44 -1.45", "Ru3 1.53 -3.86 -1.54", "Ru4 -1.14 0.82 -1.49", "H -0.50 -0.25 0.94", "H 0.95 0.53 0.35", "H 0.17 -3.05 -0.62", "H -1.20 2.37 -0.53", "H -2.55 0.07 -0.55", "H 2.88 -4.64 -0.51", "H 1.62 -2.11 -0.49", "H -1.34 -2.19 -0.53", "H 0.18 -4.79 -0.51", "Ru 1.48 0.83 -1.54", "H 1.52 2.46 -0.55", "H 2.93 0.04 -0.55", "Ru 1.50 -5.39 -3.65", "Ru 2.84 -3.06 -3.67", "Ru 0.14 1.61 -3.67", "Ru -1.20 -0.73 -3.66", "Ru 2.85 -6.18 -1.57", "Ru 4.20 -3.84 -1.57", "Ru 0.15 -3.07 -3.69", "Ru 1.49 -0.73 -3.66", "Ru 0.15 -6.19 -1.57", "Ru 0.15 3.20 -1.56", "Ru 2.89 -1.50 -1.57", "Ru -2.56 1.62 -3.70", "Ru -2.59 -1.51 -1.57", "Ru -1.22 -3.85 -1.54"]}, "run_times": ["the ground state of a slab in VASP, in PBEsol and then RPBE and then r²SCAN (83 atoms): 1,720 s on 16 vCPUs (AMD EPYC).", "a core hole of a slab in VASP, in PBEsol and then RPBE and then r²SCAN, 4 runs (83 atoms): 786 to 1,194 s each on 16 vCPUs (AMD EPYC, Intel Xeon)."]}